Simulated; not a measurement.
{"formula": "AgMgPO4", "space_group": "I-4", "property": "spin–orbit splittings at the band edges", "method": {"name": "r²SCAN with spin–orbit coupling", "program": "dft", "known_error": "In our tests on 11 semiconductors with no atom heavier than tellurium, r²SCAN's split-off energies were typically 5% under the measured ones (in Carrier and Wei, arXiv:cond-mat/0403409), while its gaps are usually too narrow, and its spin splittings have had only one test against measurement (Sakano et al., arXiv:1205.3005)."}, "notes": ["The bands, and so the gap, were made self-consistent with spin–orbit coupling, with no atom moved.", "Coordinates of k are in the reciprocal axes of the conventional cell.", "The remaining notes are on the crystal's structure and ground state.", "r²SCAN puts Cu's and Ag's filled d levels too high, so such a compound's gap is typically 0.8 to 1.5 eV too narrow, and can close."], "caution": "The crystal's structure or ground state is in some doubt; see the notes after the results.", "structure": {"cell": {"a": 5.133, "c": 7.637}, "sites": [["Ag", "2a", 0, 0, 0], ["Mg", "2b", 0, 0, 0.5], ["P", "2c", 0, 0.5, 0.25], ["O", "8g", 0.133, 0.2917, 0.3646]], "relaxed_in": "r²SCAN", "starting_structure": "a calculated one from the Alexandria database"}, "values": {"r²SCAN_gap_without_the_coupling_eV": 2.8, "r²SCAN_gap_with_the_coupling_eV": 2.75, "valence_top_at": "near k = (0.17, 0.08, 1)", "conduction_bottom_at": "Γ", "valence_spin_splitting_meV": 35, "conduction_spin_splitting_meV": 0, "conduction_spin_splitting_coefficient_α_eV_Å": "under 0.05"}, "ground_state": {"method": "r²SCAN", "program": "dft", "energy_above_hull_meV_per_atom": 38, "magnetic_order": "none"}, "notes_on_the_results": {"notes": ["Without the coupling, neither edge is a threefold level that lies clear of the other bands, so no split-off energy is given.", "Spins at the valence edge: the band's two branches lie 35 meV apart. The edge is a valley away from the k-points at which time reversal makes them meet, so it has no linear coefficient. Of such points the band comes nearest to the edge at the zone-boundary point k = (0, 0, 1), 16 meV lower, near which its branches part by 2αk, with α of 0.10 eV Å across [0 0 1] and next to nothing along it.", "Spins at the conduction edge: the band's two branches lie within 1 meV of each other. Near Γ they have no splitting that is linear in k, or one with a coefficient under 0.05 eV Å. The fit gives about 0.005, which is too small to be resolved here.", "The remaining notes are on the crystal's structure and ground state.", "The crystal lies 38 meV per atom above another structure of this formula, one built by analogy with a form of AgCoPO₄, in space group P-1."]}, "run_times": {"this_property": ["r²SCAN+SOC single point with band energies (7 atoms, 5×5×5 k-mesh, with a search for the band edges over many further k-points): 10 s on 16 vCPUs (AMD EPYC)."]}}